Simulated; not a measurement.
{"formula": "SrIn2TiF8", "space_group": "P2/m", "property": "lattice thermal conductivity", "of": {"temperature_K": 300}, "method": {"name": "harmonic phonons by finite displacements in r²SCAN+U+rVV10", "program": "Our DFT code for the forces and phonopy 4.13 for the interpolation, with our own scripts for the force constants and sums", "known_error": "In our tests of r²SCAN, 11 of 136 crystals with a measured structure had an imaginary mode, and in 7 crystals whose lowest mode was at 20i to 73i cm⁻¹, VASP's lay within 9 cm⁻¹ of it."}, "notes": ["Wavevectors q are in the reciprocal axes of the conventional cell.", "The remaining notes are on the crystal's structure and ground state.", "In our tests on five chlorides and bromides, the gap in r²SCAN with a U was up to 1.5 eV too narrow. We have tested no fluoride, whose gap may be several eV too narrow."], "caution": "Some of these results are doubtful; see the notes after them.", "structure": {"cell": {"a": 4.404, "b": 7.228, "c": 6.356, "beta": 94.03}, "sites": [["Sr", "1a", 0, 0, 0], ["In", "2l", 0.5, 0.2577, 0.5], ["Ti", "1b", 0, 0.5, 0], ["F", "2m", 0.4625, 0, 0.2362], ["F", "2n", 0.358, 0.5, 0.1664], ["F", "4o", 0.119, 0.3024, 0.8245]], "relaxed_in": "r²SCAN+U+rVV10 (U = 1.4 eV on Ti)", "starting_structure": "a calculated one from the Alexandria database"}, "values": {"conductivity_W_per_m_K": null}, "ground_state": {"method": "r²SCAN+U+rVV10", "program": "our DFT code", "energy_above_hull_meV_per_atom": 143, "magnetic_order": "none"}, "notes_on_the_results": {"notes": ["No conductivity was calculated, since the Boltzmann equation needs every phonon to be real.", "There are imaginary modes at 8 of the 8 wavevectors that were calculated. The lowest calculated mode is 73i cm⁻¹ at q = (1/2, 0, 1/2). It has 49% of its kinetic energy on Sr and 44% on F. F moves furthest. So the crystal would distort at 0 K, unless zero-point motion prevents it. Heat can make such a structure stable, which harmonic phonons can't show.", "The remaining notes are on the crystal's structure and ground state.", "The crystal's strongest bonds, judged by their lengths, formed layers before its relaxation, and now form a three-dimensional network."]}, "run_times": {"this_property": ["Our DFT code, r²SCAN+U+rVV10 single point, 102 runs: from 6 s (12 atoms, 160 k-points) to 62 s (24 atoms, 80 k-points) on 16 vCPUs, summing to 43 min.", "Our DFT code, r²SCAN+U DFPT permittivity and Born charges with their ground state (12 atoms, 120 k-points, further k-points of its own for the field's response): 59 s on 16 vCPUs (Intel Xeon).", "phonopy, phonon spectrum and thermal properties from given force constants (12 atoms): 4 s on 4 vCPUs (AMD EPYC).", "phonopy, phonon density of states from given force constants (12 atoms): 3 s on 4 vCPUs (AMD EPYC).", "Together these used 12 vCPU-hours."]}}